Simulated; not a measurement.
{"formula": "FeTi3Sn2(PO4)6", "space_group": "P1", "property": "band gap", "method": {"name": "HSE06, without phonons or spin–orbit coupling, but for the values that name the coupling", "program": "dft", "known_error": "In our tests on 44 magnetic insulators of 3d metals, HSE06 missed the measured gap, mostly an edge of absorption, by 0.7 eV on average, and was usually too wide."}, "notes": ["That is with the moments along c, and is only an estimate, since a magnet's band edges may be other states in the two methods.", "Coordinates of k are in the reciprocal axes of the conventional cell.", "The remaining notes are on the crystal's structure and ground state.", "r²SCAN+U can choose the wrong magnetic order, or give one to a crystal that really has none.", "With a U, an order of the d orbitals can distort a crystal far more than it really does."], "caution": "The crystal's structure or ground state is in some doubt; see the notes after the results.", "values": {"band_gap_eV": 1.65, "gap_type": "direct", "valence_top_at": "zone-boundary point k = (0, 0, 0.5)", "conduction_bottom_at": "zone-boundary point k = (0, 0, 0.5)", "least_direct_gap_eV": 1.65, "band_gap_with_spin_orbit_eV": 1.65, "sizes_of_the_largest_moments_within_atomic_spheres_μB": {"Fe": 3.44}}, "structure": {"cell": {"a": 8.374, "b": 8.376, "c": 9.143, "alpha": 90.04, "beta": 117.13, "gamma": 119.96}, "sites": [["Fe", "1a", 0, 0, 0], ["Ti", "1a", 0.0244, 0.5127, 0.5374], ["Ti", "1a", 0.6107, 0.3056, 0.9181], ["Ti", "1a", 0.6307, 0.8163, 0.4467], ["Sn", "1a", 0.2641, 0.1332, 0.3976], ["Sn", "1a", 0.3534, 0.6774, 0.029], ["P", "1a", 0.1038, 0.4172, 0.2267], ["P", "1a", 0.1111, 0.2061, 0.733], ["P", "1a", 0.5246, 0.9062, 0.7315], ["P", "1a", 0.5404, 0.1235, 0.2286], ["P", "1a", 0.8099, 0.6882, 0.2271], ["P", "1a", 0.8231, 0.619, 0.732], ["O", "1a", 0.0037, 0.8024, 0.8784], ["O", "1a", 0.0697, 0.2033, 0.8771], ["O", "1a", 0.0732, 0.2189, 0.2056], ["O", "1a", 0.1226, 0.4769, 0.3932], ["O", "1a", 0.1492, 0.3889, 0.6796], ["O", "1a", 0.2884, 0.7614, 0.6778], ["O", "1a", 0.307, 0.1973, 0.7811], ["O", "1a", 0.3255, 0.571, 0.2466], ["O", "1a", 0.3526, 0.134, 0.2082], ["O", "1a", 0.4916, 0.9212, 0.2475], ["O", "1a", 0.5366, 0.8866, 0.5662], ["O", "1a", 0.5582, 0.1425, 0.0705], ["O", "1a", 0.58, 0.1105, 0.7791], ["O", "1a", 0.6529, 0.5133, 0.0686], ["O", "1a", 0.6648, 0.4687, 0.7775], ["O", "1a", 0.6712, 0.8683, 0.8753], ["O", "1a", 0.6763, 0.7564, 0.2475], ["O", "1a", 0.6805, 0.6532, 0.5678], ["O", "1a", 0.7479, 0.2698, 0.3948], ["O", "1a", 0.9143, 0.0292, 0.5682], ["O", "1a", 0.9146, 0.6453, 0.3926], ["O", "1a", 0.9172, 0.5303, 0.6791], ["O", "1a", 0.9271, 0.4163, 0.0689], ["O", "1a", 0.9876, 0.8561, 0.2067]], "relaxed_in": "r²SCAN+U (U = 2.5 eV on Fe and 1.4 eV on Ti)", "starting_structure": "a calculated one from the Materials Project"}, "ground_state": {"method": "r²SCAN+U", "program": "dft", "energy_above_hull_meV_per_atom": 5, "band_gap_eV": 1.08, "band_gap_with_spin_orbit_eV": 1.08, "magnetic_order": "ferromagnetic", "kind_of_order_is_decided_in_this_method": false}, "notes_on_the_results": {"notes": ["Both edges belong to the minority spin.", "The conduction bands are as low at the zone-boundary point k = (−0.5, 0.5, 0.5), to within 0.01 eV.", "Spin–orbit coupling doesn't change the gap in r²SCAN+U on this structure, and so is taken not to change HSE06's.", "The remaining notes are on the crystal's structure and ground state.", "The crystal's structure is within 0.1 Å of space group R3.", "The crystal's relaxation began in space group R3 with 36 atoms in the primitive cell, and didn't keep that symmetry.", "The magnetic order is undecided, since the lowest states are too close to rank with confidence. The spins lie 8.4 Å or more apart and hardly couple, so they would be paramagnetic at all but the lowest temperatures."]}, "run_times": {"this_property": ["HSE06 single point with band energies (36 atoms, 3×3×3 k-mesh, bands at 9 k-points, spin-polarised): 3.5 min on 32 vCPUs (AMD EPYC)."]}}